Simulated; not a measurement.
{"formula": "Hf4CoAuP2", "space_group": "Pm", "property": "relaxed structure and formation energy", "method": {"name": "r²SCAN", "program": "our DFT code", "known_error": "On magnetic metals in our tests, it missed measured formation enthalpies by 0.08 eV per atom and volumes by 2% on average. Its competing phases and elements may have used any of our builds. Put on one zero, their energies agreed within 0.13 meV per atom in nine of ten, but about one magnetic run in fifty ended in another state."}, "notes": ["A learned potential took the relaxation's first steps, and DFT finished it. No distortion of lower symmetry was looked for, except any that an order of spins or orbitals brings, so the crystal may be unstable against one.", "The values with spin–orbit coupling rest on a further run, with no atom moved and the spins started along c. All the others leave it out. In our tests on six compounds, our DFT code and VASP differed by 0.01 eV per atom on average in the coupling's effect on the formation energy.", "The hull is built from a list of measured and predicted phases of these elements, in the same method. Most of those were relaxed by a learned potential and then loosely by DFT, which in a few left the potential's cell as it was.", "In our tests the cohesive energies of 22 transition metals missed by 0.4 eV per atom on average, and a compound carries its elements' errors in proportion.", "The states at the Fermi level are averaged over about 0.1 eV.", "A label such as Hf1 counts that element's sites, in the structure's order.", "Our list of phases has no other structure of this formula, so none was compared.", "r²SCAN puts the magnetic metals Cr, Fe and Co too low in energy beside many of their compounds, so one that has been made can seem unstable, most of all where that element is among its competing phases. In our tests, the formation energies of CoSb, Co₂P, Zr₂Co, HfCo₂, FeGe, FeSi and Cr₃Si lay about 0.1 to 0.2 eV per atom above measured ones, but those of Pt's alloys with Cr or Fe (CrPt₃, FePt, FePt₃ and Fe₃Pt) lay about as far below."], "caution": "Some of these results are doubtful; see the notes after them.", "values": {"formation_energy_eV_per_atom": -0.902, "energy_above_hull_meV_per_atom": 89, "cohesive_energy_eV_per_atom": 5.95, "band_gap_eV": 0.0, "states_at_fermi_level_per_eV_per_atom": 0.38, "unenhanced_sommerfeld_coefficient_mJ_per_K2_per_mol_of_atoms": 0.9, "density_g_per_cm3": 12.45, "volume_Å3_per_atom": 17.2, "magnetic_order": "antiferromagnetic", "kind_of_order_is_decided_in_this_method": false, "net_moment_μB_per_formula_unit": 0.0, "formation_energy_with_spin_orbit_eV_per_atom": -0.917, "band_gap_with_spin_orbit_eV": 0.0, "states_at_fermi_level_with_spin_orbit_per_eV_per_atom": 0.38, "dimensions_of_bonding": 3, "is_polar": true, "nearest_neighbours_Å": {"Co–P": 2.33, "Au–P": 2.56, "Hf–Co": 2.59, "Hf–P": 2.59}, "neighbours": {"Hf1": "4 P (1 at 2.59, 2 at 2.63 and 1 at 3.05 Å), 2 Au at 2.82 Å, 1 Co at 2.84 Å and 9 Hf at 3.33 to 3.63 Å", "Hf2": "2 Co at 2.62 and 2.83 Å, 2 P at 2.67 Å, 2 Au at 2.84 Å and 9 Hf at 3.17 to 3.62 Å [1 more P at 3.36 Å]", "Hf3": "2 Co at 2.59 Å, 2 Au at 2.76 and 2.92 Å, 3 P (2 at 2.79 and 1 at 2.80 Å) and 9 Hf at 3.32 to 3.69 Å", "Hf4": "4 P (2 at 2.70, 1 at 2.75 and 1 at 2.82 Å), 2 Co at 2.73 Å, 1 Au at 3.08 Å and 9 Hf at 3.17 to 3.69 Å", "Co": "2 P at 2.33 Å (102° apart) and 7 Hf at 2.59 to 2.84 Å", "Au": "2 P at 2.56 Å and 7 Hf at 2.76 to 3.08 Å", "P1": "2 Au at 2.56 Å and 6 Hf at 2.59 to 3.05 Å", "P2": "2 Co at 2.33 Å (102° apart) and 7 Hf at 2.63 to 2.82 Å"}, "shortest_distances_of_other_pairs_Å": {"Co–Co": 3.62, "Au–Au": 3.62}, "lowest_mixture_of_other_formulas": [{"formula": "Hf5CoP3", "space_group": "Pnma", "share_of_atoms": 0.633, "formation_energy_eV_per_atom": -1.133, "structure_is_from": "the Materials Project"}, {"formula": "Hf3Au4", "space_group": "I4/mmm", "share_of_atoms": 0.219, "formation_energy_eV_per_atom": -0.602, "structure_is_from": "OQMD"}, {"formula": "HfCoP", "space_group": "Pnma", "share_of_atoms": 0.117, "formation_energy_eV_per_atom": -1.098, "structure_is_from": "the Materials Project"}, {"formula": "HfCo", "space_group": "Pm-3m", "share_of_atoms": 0.031, "formation_energy_eV_per_atom": -0.412, "structure_is_from": "the Materials Project"}], "energy_above_that_mixture_meV_per_atom": 89}, "structure": {"cell": {"a": 5.244, "b": 3.617, "c": 7.69, "beta": 109.39}, "sites": [["Hf", "1a", 0, 0, 0], ["Hf", "1a", 0.494, 0, 0.4522], ["Hf", "1b", 0.0562, 0.5, 0.6045], ["Hf", "1b", 0.5645, 0.5, 0.1331], ["Co", "1a", 0.9226, 0, 0.3482], ["Au", "1b", 0.6463, 0.5, 0.7542], ["P", "1a", 0.3839, 0, 0.8582], ["P", "1b", 0.1348, 0.5, 0.2623]], "relaxed_in": "r²SCAN", "before_relaxation": {"source": "a calculated one from the Open Quantum Materials Database", "space_group": "Pm", "cell": {"a": 5.265, "b": 3.633, "c": 7.703, "beta": 109.6}, "sites": [["Hf", "1a", 0, 0, 0], ["Hf", "1a", 0.4932, 0, 0.451], ["Hf", "1b", 0.0561, 0.5, 0.605], ["Hf", "1b", 0.5623, 0.5, 0.1319], ["Co", "1a", 0.9214, 0, 0.3477], ["Au", "1b", 0.6464, 0.5, 0.7537], ["P", "1a", 0.3819, 0, 0.8574], ["P", "1b", 0.1351, 0.5, 0.262]]}}, "notes_on_the_results": {"notes": ["Through their 4 P, Hf1 and Hf4 each share edges with 5 Hf, and corners with 12 Hf (Hf–P–Hf 72 to 163°). Through its 2 P, Hf2 shares an edge with 1 Hf, and corners with 10 Hf (Hf–P–Hf 72 to 148°). Through its 3 P, Hf3 shares an edge with 1 Hf, and corners with 14 Hf (Hf–P–Hf 77 to 163°). That count leaves out Co and Au.", "The formation energy is relative to hcp Hf, ferromagnetic fcc Co (lower in r²SCAN than its usual form), fcc Au and black P (measured enthalpies usually start from red P or else from white P, which lies higher).", "The magnetic order is undecided, since the lowest states are too close to rank with confidence. DFT often gives a metal weak moments that the real one lacks, so this one's may not be real."]}, "run_times": {"relaxation_and_ground_state": ["The learned potential PET-OMat, first guess at the structure, which DFT may not use (8 atoms): 9 s on 4 vCPUs (Intel Xeon).", "Our DFT code, r²SCAN single point, 9 runs (8 atoms): from 18 s (240 k-points, light settings) to 58 s (240 k-points, spin-polarised, light settings) on 4 vCPUs (Intel Xeon), summing to 4.7 min.", "Our DFT code, r²SCAN single point, 10 runs: from 22 s (16 atoms, 120 k-points, spin-polarised, light settings) to 2.0 min (16 atoms, 320 k-points, spin-polarised) on 16 vCPUs, summing to 8.2 min.", "Our DFT code, r²SCAN relaxation, 5 runs: from 13 s (8 atoms, 270 k-points, 6 steps) to 2.3 min (16 atoms, 320 k-points, spin-polarised, 5 steps) on 16 vCPUs, summing to 3.7 min.", "Our DFT code, r²SCAN single point with band energies (16 atoms, 320 k-points, bands at 268 k-points, spin-polarised): 7.2 min on 16 vCPUs (Intel Xeon).", "Our DFT code, r²SCAN single point with density of states (16 atoms, 75 k-points, 600-point k-mesh for the density of states, spin-polarised): 83 s on 16 vCPUs (AMD EPYC).", "Our DFT code, r²SCAN+SOC single point with density of states (16 atoms, 75 k-points, 600-point k-mesh for the density of states): 2.0 min on 16 vCPUs (AMD EPYC).", "Together these used 6.3 vCPU-hours."]}}